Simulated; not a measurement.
{"formula": "Sr3NiIrO6", "space_group": "R-3c", "property": "Mössbauer parameters", "of": {"nucleus": "193Ir"}, "method": {"name": "r²SCAN", "program": "dft", "known_error": "These runs use the DFT code's usual PAW data, as the ground state did."}, "notes": ["The hyperfine field rests on the calculated magnetic order, leaves out its orbital and dipolar parts, which can be as large, and isn't given as a value. It has hardly been tested at this nucleus, and may be several times off.", "Spin–orbit coupling is left out, which can move the gradients at and beside Ir. In our tests it moved some heavy elements' by next to nothing, and Bi's in Bi₂Se₃ by over half.", "The gradients are those of the magnetic state, whose order, uneven filling of the orbitals or slight distortion can give a site a gradient or an asymmetry that the structure's symmetry forbids.", "The gradient at Ir depends on how its open d shell is filled, which spin–orbit coupling, left out here, can change. In our tests on four salts of Fe with nearly degenerate d orbitals, the splittings were mostly 1.6 to 3 times too large.", "The remaining notes are on the crystal's structure and ground state.", "The magnetic orders were compared without spin–orbit coupling, which is strong on Ir, and can change which is lowest.", "r²SCAN+U can choose the wrong magnetic order, or give one to a crystal that really has none."], "caution": "The crystal's structure or ground state is in some doubt; see the notes after the results.", "structure": {"cell": {"a": 9.587, "c": 11.201}, "sites": [["Sr", "18e", 0.3641, 0, 0.25], ["Ni", "6a", 0, 0, 0.25], ["Ir", "6b", 0, 0, 0], ["O", "36f", 0.0247, 0.1734, 0.3856]], "relaxed_in": "r²SCAN+U (U = 2.4 eV on Ni)", "starting_structure": "a calculated one from the Materials Project"}, "values": {"sites": {"Ir": {"isomer_shift_mm_per_s": -0.7, "quadrupole_splitting_mm_per_s": -3.91, "Vzz_1e21_V_per_m2": -24.7, "asymmetry": 0.41, "Vzz_axis": "towards a neighbouring O", "contact_hyperfine_field_T": null}}}, "ground_state": {"method": "r²SCAN+U", "program": "dft", "energy_above_hull_meV_per_atom": 10, "magnetic_order": "ferrimagnetic", "kind_of_order_is_decided_in_this_method": false}, "notes_on_the_results": {"notes": ["The parameters are for atoms at rest. Velocities are for the γ ray of 73 keV. They are calculated without the U, on the structure and in the magnetic order that r²SCAN+U gave. The splitting has the sign of eQVzz, for the ground level's tabulated quadrupole moment Q of +751 mb (Stone, IAEA, INDC(NDS)-0833, 2021).", "At Ir the calculation gives a contact hyperfine field of +23.5 T, counted as positive along the crystal's net spin moment.", "By Löwdin's projections in the DFT code, Ir's d orbitals hold 7.07 electrons, and dxy + dx²−y² − (dxz + dyz)/2 − dz² is −0.43, with z along the axis of Vzz. These counts move charge from anions to cations, so they compare only between sites with like neighbours, and to about 0.03 electron. A positive imbalance makes Vzz more positive, but uneven p orbitals, which aren't counted, often outweigh it.", "The isomer shift is against Ir metal, from the density at the nucleus by a straight line that is fitted to the measured shifts of 7 sites. So few sites make the known error itself unsure, and five of them are complex ions, which we calculated in salts of our own choice.", "The remaining notes are on the crystal's structure and ground state.", "A distortion to a lower symmetry strains the crystal by up to 1.0% and shifts atoms by up to 0.06 Å, which is averaged out in the structure that is given.", "The electrons with a U may settle in several states, and this is the lowest that a search found in this cell.", "The crystal has moments on Ir, which has no U, and in our tests on such compounds so narrow a gap in r²SCAN+U was typically a seventh of HSE06's.", "We don't give the band gap with spin–orbit coupling, which is in doubt."]}, "run_times": {"this_property": ["r²SCAN single point with electric field gradients (44 atoms, 160 k-points, spin-polarised): 4.4 min on 16 vCPUs (Intel Xeon).", "r²SCAN single point, 4 runs (44 atoms, spin-polarised): from 46 s (16 k-points) to 4.1 min (160 k-points) on 16 vCPUs (AMD EPYC), summing to 10 min.", "Together these used 3.9 vCPU-hours."]}}